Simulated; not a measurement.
{"formula": "K2SnSi3O9", "space_group": "P6_3/m", "property": "Bader charges", "method": {"name": "r²SCAN, with Bader's analysis of the density", "program": "our DFT code", "known_error": "In our tests on over 100 crystals, our DFT code's and VASP's mean charges of an element differed by 0.01 e in the median, and by about 0.3 e at most, in perchlorates, where our DFT code's match a calculation with all the electrons."}, "notes": ["Sites are numbered by element in the order of the structure's list, and are given only where an element's atoms differ by 0.05 e or more.", "A Bader charge is not an oxidation state: in a salt it's usually smaller, and in an alloy it also counts how the atoms share the space.", "Our own script averages the atoms' charges, and gives any maximum of the density on a bond between two like atoms of a non-metal or metalloid to those atoms.", "The values leave out spin–orbit coupling.", "The remaining notes are on the crystal's structure and ground state.", "The gap in r²SCAN is typically 20 to 30% too narrow, by our tests."], "values": {"mean_charges_e": {"K": 0.89, "Sn": 2.73, "Si": 3.33, "O": -1.61}, "charges_of_unlike_sites_e": {"O1": -1.7, "O2": -1.56}, "mean_basin_volumes_Å3": {"K": 20.1, "Sn": 9.4, "Si": 2.8, "O": 16.4}}, "structure": {"cell": {"a": 6.871, "c": 10.054}, "sites": [["K", "4f", "1/3", "2/3", 0.0553], ["Sn", "2b", 0, 0, 0], ["Si", "6h", 0.382, 0.1261, 0.25], ["O", "6h", 0.4856, 0.3996, 0.25], ["O", "12i", 0.0155, 0.762, 0.6137]], "relaxed_in": "r²SCAN", "starting_structure": "a measured one from the Crystallography Open Database"}, "ground_state": {"method": "r²SCAN", "program": "our DFT code", "energy_above_hull_meV_per_atom": 0, "magnetic_order": "none"}, "run_times": {"this_property": ["Our DFT code, r²SCAN single point with Bader charges (30 atoms, 144 k-points): 19 s on 16 vCPUs (AMD EPYC)."]}}